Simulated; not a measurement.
{"formula": "NaAgZnF4", "space_group": "Imma", "property": "Bader charges", "method": {"name": "r²SCAN, with Bader's analysis of the density", "program": "our DFT code", "known_error": "In our tests on over 100 crystals, our DFT code's and VASP's mean charges of an element differed by 0.01 e in the median, and by about 0.3 e at most, in perchlorates, where our DFT code's match a calculation with all the electrons."}, "notes": ["A Bader charge is not an oxidation state: in a salt it's usually smaller, and in an alloy it also counts how the atoms share the space.", "Our own script averages the atoms' charges, and gives any maximum of the density on a bond between two like atoms of a non-metal or metalloid to those atoms.", "The remaining notes are on the crystal's structure and ground state.", "r²SCAN puts Cu's and Ag's filled d levels too high, so such a compound's gap is typically 1 to 2 eV too narrow, and can close."], "values": {"mean_charges_e": {"Na": 0.9, "Ag": 0.75, "Zn": 1.5, "F": -0.79}, "mean_basin_volumes_Å3": {"Na": 8.1, "Ag": 23.7, "Zn": 8.7, "F": 14.6}}, "structure": {"cell": {"a": 6.292, "b": 6.698, "c": 9.392}, "sites": [["Na", "4a", 0, 0, 0], ["Ag", "4e", 0, 0.25, 0.6296], ["Zn", "4c", 0.25, 0.25, 0.25], ["F", "8h", 0, 0.0468, 0.244], ["F", "8i", 0.2338, 0.25, 0.0404]], "relaxed_in": "r²SCAN", "starting_structure": "a calculated one from the Alexandria database"}, "ground_state": {"method": "r²SCAN", "program": "our DFT code", "energy_above_hull_meV_per_atom": 48, "magnetic_order": "none"}, "run_times": {"this_property": ["Our DFT code, r²SCAN single point with Bader charges (14 atoms, 192 k-points): 16 s on 4 vCPUs (AMD EPYC)."]}}